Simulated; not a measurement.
{"formula": "C4H12N2O10P2V2", "space_group": "P2_1/c", "property": "altermagnetism and spin splitting", "method": {"name": "r²SCAN+U+rVV10 (U = 1 eV on V)", "program": "dft", "known_error": "Its classing of a given order agreed with a second analysis for all 137 antiferromagnets in our tests, so it is as sure as the calculated order and structure."}, "notes": ["These values belong to the calculated collinear order, which may well not be the real one, and another order would have others.", "In the calculated order, spins are opposed in all of the V–V pairs at 4.82 Å and in none at 4.87 Å. The real crystal's pattern can be another.", "The remaining notes are on the crystal's structure and ground state.", "r²SCAN+U+rVV10 can choose the wrong magnetic order, or give one to a crystal that really has none.", "A U can give moments to a compound with one d electron that really has none, as it does the metal SrVO₃, and VO₂, whose ions really pair."], "caution": "Some of these results are doubtful; see the notes after them.", "structure": {"cell": {"a": 8.813, "b": 8.188, "c": 8.449, "beta": 111.23}, "sites": [["N", "4e", 0.1388, 0.0695, 0.4745], ["H", "4e", 0.0329, 0.6662, 0.2495], ["H", "4e", 0.0517, 0.7342, 0.0576], ["H", "4e", 0.129, 0.1101, 0.7144], ["H", "4e", 0.1738, 0.5196, 0.9079], ["H", "4e", 0.2252, 0.162, 0.4928], ["H", "4e", 0.2724, 0.5389, 0.2091], ["V", "4e", 0.3398, 0.0374, 0.1758], ["C", "4e", 0.0289, 0.6288, 0.1248], ["C", "4e", 0.15, 0.0065, 0.6439], ["P", "4e", 0.4424, 0.7334, 0.9795], ["O", "4e", 0.1617, 0.1093, 0.1419], ["O", "4e", 0.3215, 0.6501, 0.821], ["O", "4e", 0.3556, 0.6138, 0.5095], ["O", "4e", 0.3981, 0.2173, 0.0425], ["O", "4e", 0.4833, 0.6151, 0.1306]], "relaxed_in": "r²SCAN+U+rVV10 (U = 1 eV on V)", "starting_structure": "a measured one from the Crystallography Open Database"}, "values": {"is_altermagnet": false, "largest_spin_moment_within_a_sphere_μB": 0.71, "best_other_order_less_best_altermagnet_meV_per_magnetic_atom": 0.0}, "ground_state": {"method": "r²SCAN+U+rVV10", "program": "dft", "energy_above_hull_meV_per_atom": 95, "magnetic_order": "antiferromagnetic", "kind_of_order_is_decided_in_this_method": false}, "notes_on_the_results": {"notes": ["It isn't an altermagnet, since an inversion takes one spin's atoms to the other's, which makes the two spins' bands the same at every k-point. Of the orders that were searched, the best altermagnet lies within 0.5 meV per V of it, which is too close to rank. That compares the best order of each sort on the structure and k-points of the search's rougher runs, and so leaves out what each gains by relaxing.", "The remaining notes are on the crystal's structure and ground state.", "The magnetic order is undecided, since the lowest states are too close to rank with confidence.", "The gap depends on the order: in r²SCAN+U+rVV10 and on the same k-points, another state, with a net moment of 0.5 μB per formula unit, has a gap that is 0.09 eV narrower."]}}